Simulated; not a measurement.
{"formula": "Rb2NaUTe4", "space_group": "P2/m", "property": "band gap", "method": {"name": "HSE06, without phonons or spin–orbit coupling", "program": "dft", "known_error": "We have no test on such magnets, and in our tests on four magnetic dioxides of actinides HSE06 missed the measured gap by 0.3 eV on average."}, "notes": ["Whether the gap is direct is judged in the zone of the magnetic cell, which is twice as large as the crystal's primitive cell and folds its bands.", "Spin–orbit coupling, which is left out, splits a partly filled f shell, and may change this gap markedly.", "The remaining notes are on the crystal's structure and ground state.", "A partly filled 5f shell has several states in r²SCAN, and a calculation can end in one that is up to 0.1 eV per atom above the lowest, with another gap and another ranking of the magnetic orders.", "The ground state's moments on uranium are the spins alone, without the orbital moments that spin–orbit coupling brings. The real moments on uranium, and their order, may be quite different, or they may vanish.", "r²SCAN+rVV10 can choose the wrong magnetic order, or give one to a crystal that really has none."], "structure": {"cell": {"a": 7.895, "b": 4.606, "c": 8.696, "beta": 107.33}, "sites": [["Rb", "1a", 0, 0, 0], ["Rb", "1e", 0.5, 0.5, 0], ["Na", "1f", 0, 0.5, 0.5], ["U", "1g", 0.5, 0, 0.5], ["Te", "2m", 0.2597, 0, 0.6998], ["Te", "2n", 0.2835, 0.5, 0.3031]], "relaxed_in": "r²SCAN+rVV10", "starting_structure": "a calculated one from the Alexandria database"}, "values": {"band_gap_eV": 0.98, "gap_type": "indirect", "least_direct_gap_eV": 1.06, "band_gap_with_spin_orbit_eV": null}, "ground_state": {"method": "r²SCAN+rVV10", "program": "dft", "energy_above_hull_meV_per_atom": 57, "band_gap_eV": 0.44, "band_gap_with_spin_orbit_eV": 0.37, "magnetic_order": "antiferromagnetic"}, "notes_on_the_results": {"notes": ["HSE06 with spin–orbit coupling isn't set up here for magnets. The change that the coupling makes in r²SCAN+rVV10 would leave a gap of 0.91 eV, but what it does to this partly filled shell there needn't hold in HSE06."]}, "run_times": {"this_property": ["HSE06 single point with band energies, 2 runs (16 atoms, 20 k-points, bands at 9 k-points, spin-polarised): 14 to 18 min each on 32 vCPUs (Intel Xeon).", "PBEsol+U single point, 2 runs (16 atoms, 6 k-points, spin-polarised): 12 to 27 s each on 4 vCPUs (Intel Xeon).", "PBEsol+U search for the lowest filling of the orbitals (16 atoms, 6 k-points, spin-polarised, light settings): 95 s on 4 vCPUs (Intel Xeon).", "Together these used 17 vCPU-hours."]}}